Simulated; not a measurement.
{"material": "amorphous SiO₂/largely crystalline HfO₂ with an oxide layer of 75% Lu and 25% Al", "family": "dipole layers between amorphous silica and largely crystalline hafnia", "design": {"dopant": "Al", "codopant": "Lu", "share": 75}, "added_cations_1e14_per_cm2": {"Al": 1.81, "Lu": 5.44}, "method": "Learned potentials made this structure. NEP89 quenched the two films, and PET-MAD relaxed them, and then, with every mass set to 25 u, melted the middle of the stack at 5000 K, held it at 3200 K for 4.5 ps, cooled it to 1400 K in 9 ps and then to 100 K, and relaxed it. r²SCAN at 500 eV (PAW, Γ point, dipole correction) then relaxed it for up to 12 steps, towards 0.12 eV/Å. Atoms tagged 0 stayed where the potentials put them, and those tagged 2 moved as one body. The undoped stacks' and crystalline oxides' values were calculated beforehand in the DFT code, with the same PAW files. A threshold shift is the vacuum step of a blank, which is the same stack with a layer of HfO₂, less this stack's.", "check_against_measurements": "This method missed its check: for six elements, differences between mean shifts were 0.32 V off, where 0.25 was allowed and predicting no change gives 0.44. That supports a large change's direction, and not its size. The other quantities are unchecked. Measured with Al alone, in other stacks: +40 mV for each 10¹⁴/cm² (Suarez-Segovia et al., IEEE Electron Device Letters), and +0.12 V for 0.56 nm of its oxide (Zheng et al., IEEE Transactions on Electron Devices, 2022). No measured shift was compared for Lu.", "limits": "There is no silicon channel, gate metal or fixed charge, and the layer was put at the interface by hand. The potentials have no explicit long-range electrostatics. PET-MAD's energies favour large dipoles more than r²SCAN's do, so it probably exaggerates differences between layers. The slab's free faces can set its gap. The melt's height is fixed by an assumed volume for each oxide, which the added thickness mostly repeats.", "note": "This is one small glass. Its step scatters from glass to glass by 0.6 to 1.2 V, depending on the layer, so only the mean of many is a prediction. A state's shares are as the DFT code divides it among the atoms, and another division would give other shares.", "zero_of_the_shifts": "The blank only adds HfO₂ to HfO₂, which should shift nothing, yet its vacuum step lies 0.26 ± 0.05 V from that of the stack with no layer, for an unknown cause. So the zero of these shifts is unsure by about that much, and those from the blank were mostly more negative than the measured ones. This layer's mean shift is negative from the blank and positive from the stack with no layer, so the calculation doesn't show which way it moves a threshold.", "threshold_shift_of_all_cells_V": {"mean": -0.116, "standard_error": 0.075, "cells": 128, "mean_from_the_stack_with_no_layer": 0.149}, "r2SCAN": {"vacuum_step_hafnia_less_silica_eV": -2.411, "slab_gap_eV": 3.061, "highest_filled_state_shares": {"O": 0.9, "Si": 0.04, "Hf": 0.0, "Al": 0.0, "Lu": 0.06}, "lowest_empty_state_shares": {"O": 0.4, "Si": 0.0, "Hf": 0.6, "Al": 0.0, "Lu": 0.0}, "threshold_shift_V": 0.822, "largest_force_left_eV_per_angstrom": 0.108, "dopants": {"Al": {"effective_coordination_number": 3.93, "oxygen_bond_angstrom": 1.766, "share_of_its_oxygens_on_Si": 0.43, "share_of_its_oxygens_on_Hf": 0.43}, "Lu": {"effective_coordination_number": 4.95, "oxygen_bond_angstrom": 2.191, "share_of_its_oxygens_on_Si": 0.66, "share_of_its_oxygens_on_Hf": 0.34}}, "Si_O_Si_bridges": 39, "oxygens_on_one_Si": 18, "O_O_bonds": 0}, "structure_from_the_learned_potentials": {"cell_angstrom": [10.5, 10.5, 29.0], "elements": "O Si O O Si O O O O O O O Si Si O O Si Si O O Si O O O O O O Si Si O Si Si O Si Si Si O Si O O O Si Si O O O O O Si Si O O Si Si O O O O O O Si O O O O Si O O O O Si O O O O Hf O O Hf O O O O O O O Hf O O O O O O Hf O O O O Hf O O O Hf Hf O O Hf Hf O O O O O O O O Hf O Hf O Hf Hf O Hf O Hf O Hf O Hf Hf O Hf O O Hf O Hf Hf O O Hf O Hf O O O Al Lu O Al O O O O Lu O Lu Lu O O Lu O Lu", "tags": "11101010001001110000010010011111101100010101111100010010000101001011001012222211221111222121212211221211112221111112122212222121211121212221121111111111111111111111", "positions_angstrom": [[0.313, 4.688, 12.539], [2.31, 8.815, 12.231], [7.985, 1.082, 15.192], [10.174, 3.996, 5.268], [8.148, 0.674, 11.514], [6.128, 1.006, 5.746], [5.357, 1.427, 10.024], [4.032, 7.667, 8.369], [0.287, 7.834, 7.584], [8.171, 8.088, 7.934], [4.3, 1.142, 12.582], [9.475, 1.37, 5.659], [5.433, 10.312, 6.64], [5.433, 1.741, 11.594], [9.951, 8.499, 9.875], [0.741, 8.446, 12.164], [9.619, 8.668, 8.334], [2.504, 10.096, 6.902], [2.319, 4.42, 5.646], [2.261, 8.677, 6.1], [0.765, 8.012, 6.04], [7.054, 6.936, 10.086], [1.303, 0.606, 6.529], [10.314, 9.224, 5.429], [8.855, 9.755, 11.734], [5.412, 8.695, 6.323], [7.575, 3.194, 5.57], [5.992, 4.438, 12.816], [3.726, 6.32, 13.718], [6.612, 0.64, 12.142], [7.366, 5.975, 16.642], [9.224, 1.52, 14.169], [0.045, 4.255, 9.708], [4.936, 7.294, 7.065], [7.329, 6.885, 11.702], [1.841, 4.283, 12.614], [6.409, 2.52, 7.872], [6.594, 1.3, 8.934], [6.242, 6.45, 7.512], [2.695, 4.552, 11.311], [8.523, 5.543, 8.492], [9.78, 8.458, 11.456], [10.264, 0.127, 6.313], [7.92, 1.128, 9.939], [2.037, 2.796, 13.219], [4.146, 6.609, 15.251], [10.434, 0.586, 14.776], [8.936, 7.198, 12.008], [9.132, 2.937, 5.976], [0.816, 5.0, 5.9], [6.099, 10.469, 8.123], [1.944, 7.162, 9.64], [6.217, 2.586, 6.247], [9.75, 4.507, 8.366], [4.808, 5.537, 12.855], [9.269, 3.171, 7.581], [0.504, 5.069, 7.498], [4.152, 6.164, 6.189], [0.719, 6.55, 5.336], [3.127, 9.101, 10.845], [3.755, 4.588, 6.419], [6.405, 7.97, 12.442], [2.544, 9.824, 8.494], [3.454, 4.271, 7.983], [2.429, 10.07, 13.286], [7.463, 6.754, 8.505], [5.746, 3.307, 11.667], [8.98, 1.602, 12.549], [3.888, 0.28, 6.499], [4.923, 3.544, 5.921], [2.875, 8.398, 9.301], [9.679, 10.195, 7.776], [0.893, 3.5, 19.411], [2.742, 2.458, 21.712], [0.016, 2.45, 21.907], [4.146, 7.7, 22.202], [2.774, 0.701, 23.663], [8.026, 0.702, 23.663], [4.869, 8.118, 16.653], [0.365, 5.029, 15.949], [0.01, 5.947, 21.911], [8.02, 4.201, 23.678], [8.664, 9.72, 18.097], [4.003, 0.65, 20.035], [9.258, 0.75, 20.087], [6.429, 3.968, 19.495], [9.393, 4.197, 22.202], [2.77, 4.199, 23.672], [0.335, 0.695, 23.722], [1.798, 7.78, 15.771], [2.733, 5.944, 21.715], [5.91, 9.401, 18.013], [7.983, 5.944, 21.717], [2.621, 6.19, 19.524], [7.993, 2.46, 21.716], [0.017, 9.445, 21.903], [3.751, 6.36, 17.813], [3.901, 7.711, 20.12], [1.484, 2.449, 23.294], [8.023, 7.698, 23.667], [2.838, 1.261, 15.328], [5.581, 7.704, 23.732], [2.894, 9.374, 19.567], [10.337, 4.181, 17.848], [4.843, 9.319, 15.136], [9.036, 4.191, 20.045], [4.146, 4.201, 22.202], [6.735, 2.453, 23.299], [5.262, 9.449, 21.91], [3.315, 2.109, 18.042], [6.612, 0.807, 19.531], [0.717, 2.497, 16.984], [9.166, 8.022, 20.067], [3.633, 4.302, 19.774], [2.397, 5.38, 13.897], [0.331, 7.698, 23.727], [5.04, 0.686, 18.225], [5.586, 0.701, 23.724], [9.398, 7.696, 22.199], [5.579, 4.201, 23.731], [7.368, 9.191, 19.519], [4.152, 0.703, 22.198], [2.771, 7.698, 23.669], [6.73, 5.95, 23.302], [5.267, 2.454, 21.909], [7.901, 2.382, 19.618], [5.259, 5.952, 21.916], [10.355, 9.509, 19.268], [2.74, 9.448, 21.714], [2.189, 5.946, 16.24], [7.541, 5.638, 19.687], [8.495, 5.705, 17.854], [1.483, 9.445, 23.294], [6.619, 7.352, 19.59], [7.992, 9.448, 21.715], [2.202, 2.184, 19.742], [0.329, 4.196, 23.728], [9.403, 0.697, 22.197], [6.733, 9.45, 23.296], [1.409, 0.355, 19.798], [7.96, 5.352, 15.312], [1.479, 5.945, 23.298], [6.17, 4.908, 17.008], [4.673, 4.018, 17.955], [3.361, 7.75, 12.962], [1.399, 8.067, 19.455], [3.239, 4.058, 16.468], [2.407, 2.495, 16.482], [2.04, 5.048, 9.405], [5.726, 2.324, 17.276], [2.826, 1.334, 13.55], [6.724, 7.417, 16.532], [7.266, 5.363, 12.339], [0.591, 10.031, 17.427], [8.678, 2.711, 17.748], [9.542, 0.861, 16.827], [3.49, 9.659, 17.632], [1.768, 9.836, 15.705], [7.228, 3.13, 15.773], [1.26, 5.693, 18.143], [9.271, 3.075, 14.658], [9.706, 5.04, 14.17], [6.12, 3.587, 14.144], [5.166, 9.457, 13.123]]}, "structure_after_r2SCAN": {"cell_angstrom": [10.5, 10.5, 29.0], "elements": "O Si O O Si O O O O O O O Si Si O O Si Si O O Si O O O O O O Si Si O Si Si O Si Si Si O Si O O O Si Si O O O O O Si Si O O Si Si O O O O O O Si O O O O Si O O O O Si O O O O Hf O O Hf O O O O O O O Hf O O O O O O Hf O O O O Hf O O O Hf Hf O O Hf Hf O O O O O O O O Hf O Hf O Hf Hf O Hf O Hf O Hf O Hf Hf O Hf O O Hf O Hf Hf O O Hf O Hf O O O Al Lu O Al O O O O Lu O Lu Lu O O Lu O Lu", "tags": "11101010001001110000010010011111101100010101111100010010000101001011001012222211221111222121212211221211112221111112122212222121211121212221121111111111111111111111", "positions_angstrom": [[0.432, 5.074, 12.336], [2.304, 9.015, 12.149], [7.967, 1.456, 14.954], [10.174, 3.996, 5.268], [8.167, 0.783, 11.449], [6.128, 1.006, 5.746], [5.361, 1.489, 10.002], [4.032, 7.667, 8.369], [0.287, 7.834, 7.584], [8.171, 8.088, 7.934], [4.302, 1.428, 12.491], [9.475, 1.37, 5.659], [5.433, 10.312, 6.64], [5.479, 1.939, 11.526], [9.905, 8.537, 9.889], [0.748, 8.595, 12.138], [9.619, 8.668, 8.334], [2.504, 10.096, 6.902], [2.319, 4.42, 5.646], [2.261, 8.677, 6.1], [0.765, 8.012, 6.04], [7.07, 6.988, 10.082], [1.303, 0.606, 6.529], [10.314, 9.224, 5.429], [8.855, 9.871, 11.769], [5.412, 8.695, 6.323], [7.575, 3.194, 5.57], [5.942, 4.64, 12.663], [3.808, 6.534, 13.515], [6.639, 0.828, 12.107], [7.292, 6.386, 16.366], [9.221, 1.888, 13.939], [0.042, 4.256, 9.71], [4.936, 7.294, 7.065], [7.321, 7.043, 11.68], [1.88, 4.465, 12.515], [6.409, 2.52, 7.872], [6.594, 1.3, 8.934], [6.242, 6.45, 7.512], [2.809, 4.478, 11.236], [8.523, 5.543, 8.492], [9.78, 8.586, 11.463], [10.264, 0.127, 6.313], [7.936, 1.122, 9.867], [1.899, 3.014, 13.233], [4.24, 6.819, 15.03], [10.426, 0.99, 14.593], [8.934, 7.331, 12.073], [9.132, 2.937, 5.976], [0.816, 5.0, 5.9], [6.099, 10.469, 8.123], [1.971, 7.213, 9.73], [6.217, 2.586, 6.247], [9.75, 4.507, 8.366], [4.84, 5.822, 12.523], [9.269, 3.171, 7.581], [0.504, 5.069, 7.498], [4.152, 6.164, 6.189], [0.719, 6.55, 5.336], [3.176, 9.242, 10.786], [3.755, 4.588, 6.419], [6.409, 8.161, 12.357], [2.544, 9.824, 8.494], [3.454, 4.271, 7.983], [2.397, 10.332, 13.118], [7.463, 6.754, 8.505], [5.892, 3.486, 11.516], [9.033, 1.821, 12.318], [3.888, 0.28, 6.499], [4.923, 3.544, 5.921], [2.898, 8.424, 9.302], [9.679, 10.195, 7.776], [0.709, 4.012, 19.084], [2.483, 2.873, 21.358], [-0.243, 2.865, 21.553], [3.887, 8.114, 21.848], [2.515, 1.116, 23.309], [7.767, 1.116, 23.31], [4.78, 8.414, 16.383], [0.229, 5.434, 15.549], [-0.249, 6.361, 21.557], [7.761, 4.615, 23.324], [8.479, 10.111, 17.8], [3.782, 1.02, 19.695], [9.025, 1.171, 19.742], [6.215, 4.373, 19.254], [9.134, 4.612, 21.849], [2.511, 4.613, 23.319], [0.076, 1.11, 23.368], [1.938, 8.121, 15.464], [2.474, 6.359, 21.361], [5.722, 9.808, 17.678], [7.724, 6.359, 21.363], [2.408, 6.593, 19.192], [7.734, 2.875, 21.363], [-0.243, 9.859, 21.549], [3.635, 6.651, 17.545], [3.665, 8.14, 19.765], [1.224, 2.864, 22.941], [7.764, 8.112, 23.314], [2.865, 1.534, 15.18], [5.322, 8.119, 23.378], [2.646, 9.791, 19.213], [10.189, 4.63, 17.452], [4.758, 9.61, 14.883], [8.798, 4.589, 19.734], [3.887, 4.616, 21.848], [6.476, 2.867, 22.945], [5.003, 9.864, 21.556], [3.161, 2.511, 17.757], [6.388, 1.199, 19.218], [0.623, 2.887, 16.707], [8.914, 8.387, 19.744], [3.431, 4.698, 19.492], [2.498, 5.582, 13.706], [0.072, 8.113, 23.373], [4.843, 1.098, 17.894], [5.327, 1.116, 23.371], [9.139, 8.11, 21.845], [5.32, 4.615, 23.377], [7.135, 9.605, 19.171], [3.893, 1.117, 21.844], [2.512, 8.112, 23.316], [6.471, 6.364, 22.948], [5.008, 2.868, 21.556], [7.663, 2.806, 19.271], [5.0, 6.367, 21.562], [10.136, 9.871, 19.004], [2.481, 9.863, 21.36], [2.092, 6.245, 15.901], [7.346, 6.055, 19.323], [8.448, 6.161, 17.558], [1.223, 9.86, 22.941], [6.39, 7.749, 19.204], [7.733, 9.863, 21.361], [1.961, 2.625, 19.38], [0.069, 4.611, 23.375], [9.144, 1.112, 21.843], [6.474, 9.864, 22.943], [1.169, 0.789, 19.476], [7.85, 5.612, 15.103], [1.22, 6.359, 22.945], [6.098, 5.396, 16.891], [4.531, 4.478, 17.705], [3.366, 7.974, 12.86], [1.169, 8.436, 19.181], [3.127, 4.414, 16.177], [2.304, 2.861, 16.167], [2.038, 5.068, 9.385], [5.614, 2.755, 17.036], [2.805, 1.583, 13.41], [6.691, 7.841, 16.184], [7.314, 5.523, 12.354], [0.444, 10.308, 17.184], [8.539, 3.127, 17.429], [9.461, 1.233, 16.592], [3.301, 10.022, 17.3], [1.758, 10.158, 15.556], [7.149, 3.476, 15.542], [1.098, 6.129, 17.754], [9.142, 3.468, 14.285], [9.495, 5.446, 13.697], [5.818, 3.861, 14.032], [5.099, 9.676, 12.885]]}, "run_times": ["melt and quench of 2 cells with the learned potential PET-MAD, 64 runs (164 atoms): 2,341 to 5,345 s each on 4 vCPUs (AMD EPYC, Intel Xeon).", "r²SCAN relaxation, 128 runs (164 atoms): 129 to 1,800 s each on 16 vCPUs (AMD EPYC, Intel Xeon).", "HSE06 single point, 4 runs (164 atoms): 453 to 1,175 s each on 16 vCPUs (AMD EPYC, Intel Xeon)."]}